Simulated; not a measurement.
{"material": "amorphous SiO₂/largely crystalline HfO₂ with an oxide layer of 50% Sc and 50% Te", "family": "dipole layers between amorphous silica and largely crystalline hafnia", "design": {"dopant": "Sc", "codopant": "Te", "share": 50}, "added_cations_1e14_per_cm2": {"Sc": 3.63, "Te": 3.63}, "method": "Learned potentials made this structure. NEP89 quenched the two films, and PET-MAD relaxed them, and then, with every mass set to 25 u, melted the middle of the stack at 5000 K, held it at 3200 K for 4.5 ps, cooled it to 1400 K in 9 ps and then to 100 K, and relaxed it. r²SCAN at 500 eV (PAW, Γ point, dipole correction) then relaxed it for up to 12 steps, towards 0.12 eV/Å. Atoms tagged 0 stayed where the potentials put them, and those tagged 2 moved as one body. The undoped stacks' and crystalline oxides' values were calculated beforehand in the DFT code, with the same PAW files. A threshold shift is the vacuum step of a blank, which is the same stack with a layer of HfO₂, less this stack's.", "check_against_measurements": "This method missed its check: for six elements, differences between mean shifts were 0.32 V off, where 0.25 was allowed and predicting no change gives 0.44. That supports a large change's direction, and not its size. The other quantities are unchecked. Measured with Sc alone, in other stacks: −0.05 V for a whole film of its oxide, with fixed charge taken out (Adachi et al., ECS Transactions 11(4), 157, 2007). No measured shift was compared for Te.", "limits": "There is no silicon channel, gate metal or fixed charge, and the layer was put at the interface by hand. The potentials have no explicit long-range electrostatics. PET-MAD's energies favour large dipoles more than r²SCAN's do, so it probably exaggerates differences between layers. The slab's free faces can set its gap. The melt's height is fixed by an assumed volume for each oxide, which the added thickness mostly repeats.", "note": "This is one small glass. Its step scatters from glass to glass by 0.6 to 1.2 V, depending on the layer, so only the mean of many is a prediction. A state's shares are as the DFT code divides it among the atoms, and another division would give other shares.", "zero_of_the_shifts": "The blank only adds HfO₂ to HfO₂, which should shift nothing, yet its vacuum step lies 0.26 ± 0.05 V from that of the stack with no layer, for an unknown cause. So the zero of these shifts is unsure by about that much, and those from the blank were mostly more negative than the measured ones.", "threshold_shift_of_all_cells_V": {"mean": -0.511, "standard_error": 0.065, "cells": 126, "mean_from_the_stack_with_no_layer": -0.248}, "r2SCAN": {"vacuum_step_hafnia_less_silica_eV": -0.195, "slab_gap_eV": 3.221, "highest_filled_state_shares": {"Si": 0.0, "O": 0.94, "Hf": 0.05, "Te": 0.0, "Sc": 0.0}, "lowest_empty_state_shares": {"Si": 0.0, "O": 0.41, "Hf": 0.57, "Te": 0.0, "Sc": 0.02}, "threshold_shift_V": -0.966, "largest_force_left_eV_per_angstrom": 0.289, "dopants": {"Sc": {"effective_coordination_number": 5.18, "oxygen_bond_angstrom": 2.11, "share_of_its_oxygens_on_Si": 0.36, "share_of_its_oxygens_on_Hf": 0.59}, "Te": {"effective_coordination_number": 3.27, "oxygen_bond_angstrom": 1.922, "share_of_its_oxygens_on_Si": 0.38, "share_of_its_oxygens_on_Hf": 0.46}}, "Si_O_Si_bridges": 41, "oxygens_on_one_Si": 14, "O_O_bonds": 0}, "structure_from_the_learned_potentials": {"cell_angstrom": [10.5, 10.5, 30.0], "elements": "Si Si O O Si O Si O Si Si O O O O O O Si O O Si O O Si O O O O O Si O O O O Si O O Si Si O O Si O Si Si O O Si Si O O O O O O Si O O O O O O O Si O O Si O Si Si O O Si O O O O O O Hf O Hf O O O Hf O O O O O O O Hf O O Hf O O O Hf O Hf Hf Hf Hf O Hf O Hf Hf O Hf O O O O O Hf O O Hf Hf O O Hf Hf O O O O O O O O O Hf Hf O O O Hf O Hf Hf O Te O Sc O O Te O O O O O O Sc Sc O Sc Te O O Te O", "tags": "0101000011100001110111100100111111100110000111000101011000111001111011102221111221112111112212221111212212212112212121122121211112111222112111121111111111111111111111", "positions_angstrom": [[4.026, 0.804, 6.272], [6.741, 5.476, 15.512], [7.85, 9.579, 5.426], [8.026, 5.933, 10.13], [6.425, 9.243, 6.184], [7.815, 1.216, 8.64], [9.622, 6.257, 6.101], [5.628, 2.714, 8.92], [4.79, 7.957, 10.959], [2.638, 2.458, 10.981], [3.416, 7.447, 10.185], [0.784, 2.546, 5.581], [5.471, 4.987, 5.632], [0.204, 5.222, 5.401], [9.85, 6.064, 7.72], [5.985, 7.646, 9.87], [7.024, 2.222, 9.622], [9.552, 8.648, 12.526], [6.724, 6.075, 7.693], [6.62, 6.251, 9.335], [10.314, 4.48, 9.791], [3.461, 3.775, 10.314], [0.635, 4.266, 12.563], [9.876, 7.841, 5.754], [8.093, 5.905, 5.592], [5.896, 0.396, 13.046], [2.8, 4.302, 5.52], [1.184, 4.244, 7.594], [8.912, 4.632, 10.597], [7.405, 2.543, 13.383], [1.446, 6.557, 8.969], [2.045, 1.731, 9.67], [5.261, 4.908, 15.066], [4.67, 3.978, 9.194], [5.507, 5.162, 9.9], [3.598, 0.368, 7.806], [8.024, 10.09, 8.55], [1.92, 7.948, 9.714], [4.757, 6.989, 12.258], [4.524, 2.376, 6.116], [1.084, 0.961, 5.884], [5.212, 10.276, 5.8], [9.383, 9.387, 5.996], [7.115, 1.313, 12.464], [6.548, 1.496, 10.958], [1.393, 2.99, 11.829], [1.238, 4.073, 5.982], [2.177, 0.593, 8.594], [4.113, 4.438, 7.773], [4.122, 3.955, 13.0], [6.049, 7.687, 5.785], [2.0, 9.495, 9.164], [2.629, 0.649, 5.404], [8.279, 9.474, 10.05], [4.424, 3.611, 14.541], [6.734, 9.429, 7.786], [9.28, 9.691, 7.601], [1.032, 0.646, 7.472], [7.998, 3.401, 10.102], [1.658, 5.494, 12.37], [0.918, 8.047, 10.986], [10.432, 10.447, 5.303], [4.257, 4.004, 6.216], [3.561, 10.48, 13.753], [9.567, 4.543, 12.08], [8.387, 9.288, 11.676], [8.42, 0.328, 12.343], [0.467, 5.274, 8.614], [4.41, 0.237, 12.415], [3.063, 3.218, 15.368], [7.019, 8.522, 12.227], [6.55, 6.152, 6.099], [5.478, 9.866, 23.885], [7.944, 8.446, 22.542], [2.928, 9.989, 23.998], [7.574, 1.086, 17.24], [2.911, 9.594, 16.184], [0.162, 1.259, 21.962], [1.301, 4.932, 19.623], [10.451, 10.017, 24.041], [9.78, 1.442, 23.688], [3.591, 3.146, 20.254], [0.059, 8.135, 21.859], [1.97, 6.593, 15.82], [9.547, 4.78, 23.556], [10.045, 9.572, 16.173], [7.124, 4.641, 18.912], [5.546, 2.284, 18.896], [2.228, 4.771, 17.887], [0.093, 5.016, 21.831], [3.039, 6.647, 23.926], [7.968, 4.594, 22.372], [0.297, 1.302, 19.728], [0.543, 3.106, 23.835], [8.413, 6.472, 24.016], [6.699, 10.051, 22.315], [7.995, 9.35, 14.772], [1.05, 3.112, 20.438], [5.425, 5.024, 21.908], [1.294, 8.472, 16.365], [5.508, 1.39, 22.08], [4.526, 9.348, 17.55], [4.183, 8.329, 23.437], [1.873, 3.102, 22.309], [3.392, 1.105, 15.448], [2.696, 8.356, 22.022], [1.584, 10.052, 22.392], [7.766, 6.466, 20.6], [4.235, 1.142, 23.689], [7.372, 1.535, 19.316], [4.89, 5.909, 19.416], [9.605, 8.121, 23.593], [0.353, 6.532, 23.897], [5.302, 8.235, 21.706], [2.773, 4.894, 22.082], [7.105, 10.443, 20.368], [5.76, 1.833, 24.697], [5.377, 4.016, 20.081], [9.444, 10.423, 18.859], [8.63, 3.052, 24.397], [6.909, 6.421, 22.499], [8.562, 4.452, 20.266], [8.018, 0.962, 22.967], [7.072, 2.998, 20.855], [4.302, 5.03, 23.591], [6.806, 6.731, 18.747], [7.248, 6.589, 14.364], [0.995, 9.97, 20.382], [2.058, 6.641, 20.281], [3.459, 3.106, 23.76], [8.353, 8.141, 18.379], [5.596, 8.29, 18.935], [3.8, 9.95, 19.441], [5.531, 6.858, 23.873], [2.713, 1.238, 22.168], [1.666, 6.556, 22.328], [3.661, 1.423, 19.139], [0.663, 8.088, 18.215], [5.991, 4.385, 24.377], [9.999, 5.334, 19.139], [8.196, 9.673, 17.006], [3.304, 7.611, 17.852], [10.037, 8.629, 19.62], [6.82, 2.899, 23.458], [0.89, 0.023, 12.599], [3.346, 5.92, 16.919], [0.432, 3.834, 14.124], [3.572, 5.42, 11.886], [3.734, 1.492, 11.639], [7.705, 4.21, 15.703], [1.642, 8.832, 12.632], [5.22, 2.218, 14.936], [6.486, 6.361, 16.818], [9.164, 2.547, 19.461], [4.492, 9.517, 11.333], [6.198, 9.222, 16.5], [4.27, 0.886, 17.237], [9.878, 10.081, 14.07], [3.983, 7.788, 20.078], [9.316, 1.629, 15.031], [7.319, 2.338, 15.382], [6.51, 8.355, 14.112], [1.777, 1.503, 18.454], [0.797, 8.493, 14.328], [0.293, 2.673, 15.601], [1.361, 1.192, 15.194]]}, "structure_after_r2SCAN": {"cell_angstrom": [10.5, 10.5, 30.0], "elements": "Si Si O O Si O Si O Si Si O O O O O O Si O O Si O O Si O O O O O Si O O O O Si O O Si Si O O Si O Si Si O O Si Si O O O O O O Si O O O O O O O Si O O Si O Si Si O O Si O O O O O O Hf O Hf O O O Hf O O O O O O O Hf O O Hf O O O Hf O Hf Hf Hf Hf O Hf O Hf Hf O Hf O O O O O Hf O O Hf Hf O O Hf Hf O O O O O O O O O Hf Hf O O O Hf O Hf Hf O Te O Sc O O Te O O O O O O Sc Sc O Sc Te O O Te O", "tags": "0101000011100001110111100100111111100110000111000101011000111001111011102221111221112111112212221111212212212112212121122121211112111222112111121111111111111111111111", "positions_angstrom": [[4.026, 0.804, 6.272], [6.323, 5.661, 15.601], [7.85, 9.579, 5.426], [7.958, 5.993, 10.111], [6.425, 9.243, 6.184], [7.815, 1.216, 8.64], [9.622, 6.257, 6.101], [5.628, 2.714, 8.92], [4.67, 7.97, 10.991], [2.57, 2.489, 10.985], [3.263, 7.435, 10.301], [0.784, 2.546, 5.581], [5.471, 4.987, 5.632], [0.204, 5.222, 5.401], [9.85, 6.064, 7.72], [5.85, 7.661, 9.867], [7.018, 2.217, 9.624], [9.376, 8.266, 12.394], [6.724, 6.075, 7.693], [6.543, 6.284, 9.33], [10.27, 4.515, 9.788], [3.421, 3.773, 10.299], [0.506, 4.32, 12.497], [9.876, 7.841, 5.754], [8.093, 5.905, 5.592], [5.752, 0.395, 13.042], [2.8, 4.302, 5.52], [1.184, 4.244, 7.594], [8.838, 4.68, 10.541], [7.319, 2.453, 13.459], [1.483, 6.532, 8.912], [2.003, 1.716, 9.684], [4.859, 5.064, 15.136], [4.651, 3.966, 9.2], [5.464, 5.17, 9.895], [3.598, 0.368, 7.806], [8.024, 10.09, 8.55], [1.831, 7.968, 9.668], [4.669, 6.996, 12.277], [4.524, 2.376, 6.116], [1.084, 0.961, 5.884], [5.212, 10.276, 5.8], [9.383, 9.387, 5.996], [7.036, 1.245, 12.512], [6.599, 1.488, 10.974], [1.305, 3.034, 11.808], [1.238, 4.073, 5.982], [2.177, 0.593, 8.594], [4.113, 4.438, 7.773], [3.826, 4.045, 13.032], [6.049, 7.687, 5.785], [2.059, 9.488, 9.098], [2.629, 0.649, 5.404], [8.204, 9.478, 10.072], [4.097, 3.734, 14.586], [6.734, 9.429, 7.786], [9.28, 9.691, 7.601], [1.032, 0.646, 7.472], [7.952, 3.45, 10.013], [1.464, 5.581, 12.232], [0.64, 8.178, 10.701], [10.432, 10.447, 5.303], [4.257, 4.004, 6.216], [3.389, 10.495, 13.758], [9.43, 4.556, 12.038], [8.275, 9.218, 11.692], [8.328, 0.205, 12.449], [0.467, 5.274, 8.614], [4.248, 0.228, 12.436], [2.715, 3.276, 15.367], [6.906, 8.522, 12.297], [6.55, 6.152, 6.099], [4.834, 10.148, 23.95], [7.3, 8.729, 22.608], [2.284, 10.271, 24.063], [7.131, 1.359, 17.275], [2.563, 9.746, 16.187], [-0.48, 1.545, 22.018], [0.675, 5.227, 19.672], [9.807, 10.299, 24.106], [9.136, 1.725, 23.753], [3.012, 3.348, 20.324], [-0.574, 8.422, 21.92], [1.626, 6.784, 16.017], [8.902, 5.062, 23.62], [9.737, 10.007, 16.429], [6.532, 4.938, 18.992], [4.97, 2.583, 18.902], [1.718, 5.01, 18.014], [-0.561, 5.294, 21.886], [2.395, 6.929, 23.991], [7.324, 4.877, 22.436], [-0.29, 1.589, 19.786], [-0.101, 3.388, 23.9], [7.768, 6.754, 24.081], [6.055, 10.333, 22.38], [7.796, 9.469, 14.896], [0.462, 3.404, 20.481], [4.765, 5.331, 21.93], [0.923, 8.633, 16.51], [4.863, 1.672, 22.144], [4.106, 9.586, 17.63], [3.539, 8.611, 23.502], [1.228, 3.384, 22.374], [3.118, 1.152, 15.385], [2.051, 8.638, 22.087], [0.94, 10.334, 22.457], [7.149, 6.744, 20.679], [3.59, 1.425, 23.754], [6.786, 1.818, 19.362], [4.175, 6.076, 19.249], [8.961, 8.404, 23.658], [-0.292, 6.814, 23.962], [4.649, 8.519, 21.775], [2.129, 5.176, 22.147], [6.446, 10.747, 20.417], [5.116, 2.115, 24.762], [4.751, 4.276, 20.119], [8.852, 10.666, 18.998], [7.986, 3.334, 24.462], [6.265, 6.703, 22.564], [7.956, 4.716, 20.355], [7.374, 1.244, 23.032], [6.459, 3.268, 20.894], [3.658, 5.312, 23.656], [6.315, 7.016, 18.785], [6.953, 6.711, 14.455], [0.444, 10.26, 20.442], [1.424, 6.933, 20.353], [2.815, 3.389, 23.825], [7.866, 8.37, 18.454], [5.039, 8.48, 19.073], [3.264, 10.213, 19.497], [4.887, 7.141, 23.938], [2.069, 1.52, 22.233], [1.022, 6.838, 22.393], [3.093, 1.68, 19.154], [0.139, 8.303, 18.323], [5.347, 4.667, 24.442], [9.371, 5.596, 19.187], [7.825, 9.952, 17.131], [2.766, 7.924, 17.976], [9.533, 8.867, 19.722], [6.176, 3.182, 23.522], [0.516, -0.115, 12.694], [2.985, 6.148, 17.215], [0.288, 3.969, 14.067], [3.413, 5.508, 11.847], [3.652, 1.528, 11.666], [7.291, 4.411, 15.823], [0.796, 8.552, 12.671], [4.929, 2.357, 14.938], [6.01, 6.62, 16.845], [8.572, 2.82, 19.547], [4.372, 9.527, 11.344], [5.813, 9.5, 16.63], [3.78, 1.101, 17.28], [9.774, 10.526, 14.43], [3.322, 8.141, 20.156], [9.158, 2.015, 15.276], [7.073, 2.527, 15.464], [6.332, 8.496, 14.174], [1.2, 1.767, 18.498], [0.206, 8.679, 14.601], [0.267, 2.959, 15.642], [1.075, 1.339, 15.085]]}, "run_times": ["melt and quench of 2 cells with the learned potential PET-MAD, 64 runs (166 atoms): 2,055 to 4,814 s each on 4 vCPUs (AMD EPYC, Intel Xeon).", "r²SCAN relaxation, 128 runs (166 atoms): 116 to 928 s each on 16 vCPUs (AMD EPYC, Intel Xeon).", "HSE06 single point, 4 runs (166 atoms): 445 to 542 s each on 16 vCPUs (AMD EPYC)."]}